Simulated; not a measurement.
{"formula": "ZrSnSi2O7", "space_group": "C2", "property": "band gap", "method": {"name": "HSE06, without phonons or spin–orbit coupling, but for the values that name the coupling", "program": "dft", "known_error": "In our tests on crystals other than halides to which it gave 4 to 6 eV, HSE06 missed 14 measured band gaps by 0.4 eV on average, nearly always too narrow, and 28 edges of absorption by as much, either way."}, "notes": ["The change that spin–orbit coupling makes to the gap is from HSE06 made self-consistent with it.", "Coordinates of k are in the reciprocal axes of the conventional cell."], "structure": {"cell": {"a": 7.02, "b": 8.729, "c": 4.664, "beta": 100.35}, "sites": [["Zr", "2a", 0, 0, 0], ["Sn", "2a", 0, 0.3923, 0], ["Si", "4c", 0.2116, 0.6828, 0.4285], ["O", "2b", 0, 0.6304, 0.5], ["O", "4c", 0.1375, 0.1949, 0.2633], ["O", "4c", 0.1836, 0.8407, 0.2375], ["O", "4c", 0.2082, 0.0462, 0.7556]], "relaxed_in": "r²SCAN", "starting_structure": "a calculated one from the Open Quantum Materials Database"}, "values": {"band_gap_eV": 4.22, "gap_type": "direct", "valence_top_at": "zone-boundary point k = (0, 0, 0.5)", "conduction_bottom_at": "zone-boundary point k = (0, 0, 0.5)", "least_direct_gap_eV": 4.22, "band_gap_with_spin_orbit_eV": 4.19, "least_direct_gap_with_spin_orbit_eV": 4.19}, "ground_state": {"method": "r²SCAN", "program": "dft", "energy_above_hull_meV_per_atom": 100, "band_gap_eV": 3.49, "band_gap_with_spin_orbit_eV": 3.46, "magnetic_order": "none"}, "run_times": {"this_property": ["HSE06 single point with band energies, 2 runs (11 atoms): 9 s (24 k-points, bands at 1 k-point) and 11 s (36 k-points, bands at 5 k-points) on 16 vCPUs (AMD EPYC).", "HSE06+SOC single point with band energies (11 atoms, 24 k-points, bands at 1 k-point): 36 s on 16 vCPUs (AMD EPYC).", "Together these used 15 vCPU-minutes."]}}